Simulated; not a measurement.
{"formula": "TlCuSe2", "space_group": "I-42d", "property": "relaxed structure and ground state", "method": {"name": "r²SCAN+D4", "program": "dft", "in_general": "The crystal is relaxed with density functional theory in a plane-wave PAW code, using r²SCAN+D4, with spin. That is r²SCAN, a meta-GGA functional, with the D4 correction for dispersion forces. DFT starts from a learned potential's guess (PET-MAD or PET-OMat) where that lies near the starting structure, and from the starting structure too where the guess goes far. A few collinear magnetic orders are tried wherever a moment survives, and the relaxation keeps the starting symmetry unless such an order lowers it. All this is at 0 K, for perfectly ordered crystals, without zero-point energy, spin–orbit coupling or a Hubbard U. D4 adds an attraction between pairs of atoms, whose strength goes by their elements, their numbers of neighbours and their estimated charges, and a term for triples. For many elements the pairs' strength can change abruptly with the number of neighbours, which put steps of up to 40 meV per atom in the energies of their measured crystals as we scaled the cells. Such steps turned up with Be, Na, Mg, K, Ca, Cr, Mn, Fe, Co, Ni, Rb, Sr, Tc, Ru, Pd, In, Sn, Cs, Ba, Eu, Re, Os, Tl and Pb, though seldom with some of them. Smaller ones, of up to about 7 meV per atom, also turned up with some of the other elements, most often Mo and W."}, "notes": ["The dispersion term of r²SCAN+D4 can change abruptly with an atom's number of neighbours. As we scaled measured crystals' cells, this put steps of up to 13 meV per atom in the energies of some with Tl. We didn't check this crystal or its elements' references for such a step. One could make its cell and energy wrong."], "values": {"volume_Å3_per_atom": 25.36, "density_g_per_cm3": 6.97, "formation_energy_eV_per_atom": -0.288, "band_gap_eV": 0.0, "magnetic_order": "none"}, "structure": {"cell": {"a": 5.866, "c": 11.794}, "sites": [["Tl", "4a", 0, 0, 0], ["Cu", "4b", 0, 0, 0.5], ["Se", "8d", 0.2959, 0.25, 0.125]], "relaxed_in": "r²SCAN+D4", "starting_structure": "a measured one from the Crystallography Open Database", "before_relaxation": {"space_group": "I-42d", "cell": {"a": 5.844, "c": 11.623}, "sites": [["Tl", "4a", 0, 0, 0], ["Cu", "4b", 0, 0, 0.5], ["Se", "8d", 0.27, 0.25, 0.125]]}}, "measured": ["Measured at an unlisted temperature: a = 5.844 Å and c = 11.623 Å (Hahn et al., Zeitschrift für anorganische und allgemeine Chemie 271, 153, 1953; COD 1542209). The relaxed volume is 2.2% larger. In the measured cell, the relaxed fractional coordinates put every atom within 0.16 Å of its measured place."], "notes_on_the_results": {"notes": ["Relaxed TlCuSe₂: space group I-42d, 8 atoms in the primitive cell, 25.36 Å³ per atom, 6.97 g/cm³", "Neighbours: Tl has 4 Se at 2.71 Å [TlSe₄ tetrahedron, angles 107 to 114°]. Cu has 4 Se at 2.40 Å [CuSe₄ tetrahedron, angles 104 to 112°]. Se has 2 Cu at 2.40 Å (120° apart) and 2 Tl at 2.71 Å.", "DFT ends in this structure both from the starting structure and from a learned potential's guess.", "Formation energy: −0.288 eV per atom, from hcp Tl (space group P6_3/mmc), fcc Cu (space group Fm-3m) and trigonal Se (space group P3_121).", "Magnetism: no moments. No lower state came from starting with parallel spins.", "Band gap (r²SCAN+D4): none, or under 0.05 eV, as the valence and conduction bands touch or nearly do. The density of states at the Fermi level, averaged over about 0.1 eV, is 0.02 per eV per atom."]}, "run_times": {"this_calculation": ["r²SCAN+D4 single point, 6 runs (8 atoms): from 8 s (144 k-points, light settings) to 21 s (144 k-points, spin-polarised, light settings) on 4 vCPUs, summing to 78 s.", "r²SCAN+D4 relaxation, 2 runs (8 atoms, 4 steps): 18 s (75 k-points) and 31 s (200 k-points) on 4 vCPUs (Intel Xeon).", "r²SCAN+D4 single point with band energies, 2 runs (8 atoms, 245 k-points): 10 s (bands at 3 k-points) and 24 s (bands at 105 k-points) on 4 vCPUs (AMD EPYC).", "r²SCAN+D4 single point with band energies (8 atoms, 245 k-points, bands at 336 k-points): 17 s on 16 vCPUs (AMD EPYC).", "Together these used 15 vCPU-minutes."]}}